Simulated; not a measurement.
{"formula": "BaMg4Ag2Zn", "space_group": "R-3m", "property": "electric field gradients and quadrupole couplings", "method": {"name": "r²SCAN", "program": "dft", "known_error": "These runs use the DFT code's usual PAW data, as the ground state did."}, "notes": ["The gradients are for atoms at rest. Vzz is the tensor's principal value of largest size. A coupling is the size of eQVzz/h, for the isotope's tabulated quadrupole moment Q (Stone, IAEA, INDC(NDS)-0833, 2021). A site's number counts its element's sites in the structure's order.", "The gradients are those of the magnetic state, whose order, uneven filling of the orbitals or slight distortion can give a site a gradient or an asymmetry that the structure's symmetry forbids. Where it makes a site's atoms differ, the largest is given. An NQR line leaves out the hyperfine field of that order, which would split it."], "caution": "Some of these results are doubtful; see the notes after them.", "structure": {"cell": {"a": 4.652, "c": 31.376}, "sites": [["Ba", "3a", 0, 0, 0], ["Mg", "6c", 0, 0, 0.1372], ["Mg", "6c", 0, 0, 0.4141], ["Ag", "6c", 0, 0, 0.2336], ["Zn", "3b", 0, 0, 0.5]], "relaxed_in": "r²SCAN", "starting_structure": "a calculated one from the Alexandria database"}, "values": {"sites": {"Ba": {"Vzz_1e21_V_per_m2": -4.12, "asymmetry": 0.0, "isotope": "137Ba", "quadrupole_coupling_size_MHz": 23.5, "highest_NQR_line_MHz": 11.7}, "Mg1": {"Vzz_1e21_V_per_m2": 0.65, "asymmetry": 0.0, "isotope": "25Mg", "quadrupole_coupling_size_MHz": 3.12, "highest_NQR_line_MHz": 0.936}, "Mg2": {"Vzz_1e21_V_per_m2": 0.22, "asymmetry": 0.0, "isotope": "25Mg", "quadrupole_coupling_size_MHz": 1.08, "highest_NQR_line_MHz": 0.325}, "Ag": {"Vzz_1e21_V_per_m2": -2.07, "asymmetry": 0.0}, "Zn": {"Vzz_1e21_V_per_m2": 0.67, "asymmetry": 0.0, "Vzz_axis": "along c (towards a neighbouring Mg)", "isotope": "67Zn", "quadrupole_coupling_size_MHz": 1.98, "highest_NQR_line_MHz": 0.593}}}, "ground_state": {"method": "r²SCAN", "program": "dft", "energy_above_hull_meV_per_atom": 91, "magnetic_order": "antiferromagnetic"}, "notes_on_the_results": {"notes": ["At Zn, a coarser mesh of k-points changes the gradient by 20%.", "At Ba, Mg1, Mg2 and Ag, a coarser mesh of k-points may change the gradient by up to a quarter, or by 0.04 × 10²¹ V/m² where it is small.", "The remaining notes are on the crystal's structure and ground state.", "Only some starts reach its moments, and DFT often gives such a metal moments that the real one lacks, so this one's may not be real."]}, "run_times": {"this_property": ["r²SCAN single point with electric field gradients (16 atoms, 484 k-points, spin-polarised): 4.9 min on 16 vCPUs (Intel Xeon).", "r²SCAN single point with electric field gradients on a coarser k-mesh as a check (16 atoms, 242 k-points, spin-polarised): 2.7 min on 4 vCPUs (Intel Xeon).", "Together these used 89 vCPU-minutes."]}}